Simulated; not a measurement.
{"formula": "Mg3Zr2Ga3", "space_group": "Pmmm", "property": "optical response and colour of a metal", "method": {"name": "r²SCAN", "program": "dft", "known_error": "In our tests on 21 metals, its reflectance near 633 nm missed the measured one by 4 percentage points in the median, but by 19 to 28 in copper, TiN and AuAl₂, and in an earlier test by 38 in VN."}, "notes": ["The spectrum is that of independent particles, without local fields or spin–orbit coupling. The free electrons' damping isn't calculated, but taken as 0.1 eV. The transitions between bands are smeared by 0.1 eV, and their lifetimes, which would smooth peaks and dips, are left out.", "A reflectance is a flat surface's at normal incidence, and the colour is that of its mirror reflection in daylight. They and ε are means over polarisations. The film is free-standing and has that mean ε, and the sunlight is AM1.5G. The sphere is far smaller than the wavelength, and a value for a range is a mean over photon energy.", "The lowest plasmon is taken as the first energy at which ε₁ rises through zero with an ε₂ under 2, or under 5 if that zero is sharp. The strongest peak of energy loss can lie far higher. Over 8 eV ε₁ often grazes zero, so the plasmon can be many eV wide, and another zero could have counted. Its energy hasn't been tested against measurement."], "structure": {"cell": {"a": 4.038, "b": 4.242, "c": 8.689}, "sites": [["Mg", "1a", 0, 0, 0], ["Mg", "1c", 0, 0, 0.5], ["Mg", "1f", 0.5, 0.5, 0], ["Zr", "2r", 0, 0.5, 0.2641], ["Ga", "1h", 0.5, 0.5, 0.5], ["Ga", "2s", 0.5, 0, 0.2467]], "relaxed_in": "r²SCAN", "starting_structure": "a guess, made by putting other elements into another crystal's structure, and relaxing or resizing it with learned potentials"}, "values": {"unscreened_plasma_energy_of_free_electrons_eV": 4.37, "least_unscreened_plasma_energy_over_polarisations_eV": 3.63, "polarisation_of_plasmon_and_onset": "along a", "lowest_plasmon_eV": 14.56, "interband_onset_eV": null, "reflectance_percent": {"450 nm": 53, "550 nm": 54, "633 nm": 52, "650 nm": 51}, "permittivity_at_633_nm": {"ε1": 6.4, "ε2": 21}, "interband_ε2": {"0.5 eV": 27, "0.75 eV": 19, "1 eV": 19, "1.25 eV": 22, "1.5 eV": 21, "2 eV": 21, "3 eV": 15, "5 eV": 11}, "colour_CIELAB": {"L*": 78, "a*": -2, "b*": 0, "C*": 2}, "sunlight_absorbed_by_an_opaque_piece_percent": 46, "daylight_through_a_10_nm_film_percent": 21, "width_of_hyperbolic_range_eV": 0.0, "absorption_of_a_small_sphere_in_water_um2_per_um3": {"400 to 700 nm": 14, "700 to 1350 nm": 5.5}, "mean_interband_ε2_from_800_to_2500_nm": 21}, "ground_state": {"method": "r²SCAN", "program": "dft", "energy_above_hull_meV_per_atom": 24, "magnetic_order": "none"}, "notes_on_the_results": {"notes": ["The free electrons' plasma energy is 4.37 eV (5.0 along a, 4.4 along b and 3.6 along c). The plasmon is given for light polarised along a, where the crystal conducts best. That polarisation's ε₁ first rises through zero at 1.14 eV, but with an ε₂ of 26 that is too damped to count as a plasmon. The lowest zero that is sharp, or has little loss, is the plasmon at 14.56 eV.", "For light polarised along a, the ε₂ of the transitions between bands is already over 1 at 0.3 eV, the lowest energy that is looked at, so no onset is given. A clear window, in which it stays under 1 just above the plasmon, is looked for only where the plasmon lies under 5 eV.", "At 633 nm, by axis, ε is −2.8 + 22i along a, 7.4 + 24i along b and 15 + 17i along c. Depending on the polarisation, it reflects 57% along a, 52% along b and 46% along c, a contrast of 12 points by the unrounded values.", "The absorption of a small sphere of it in water has no strong, clear peak between 0.5 and 5 eV, but rises to 48 μm² per μm³ by 5 eV. The sphere's plasmon needs ε₁ near −3.5 and a small ε₂.", "From 3.05 eV to 4.95 eV, ε₁ is negative for one polarisation and positive for another, and that is the widest of several such stretches. But to count as hyperbolic it has to be larger in size than ε₂ in both, and no such range is 0.05 eV wide. Within that stretch it comes nearest at 4.56 eV, where ε is 2.7 + 11i along a, −3.3 + 11i along b and −4.8 + 13i along c."]}, "run_times": {"this_property": ["r²SCAN single point with independent-particle optics (8 atoms, 432 k-points, 216-point k-mesh for the optics, 103 bands, k·p interpolation between the k-points): 68 s on 4 vCPUs (AMD EPYC)."]}}